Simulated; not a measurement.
{"material": "Ni₂Si on O-terminated diamond(110)", "family": "contacts to diamond", "design": {"semiconductor": "diamond", "face": "(110)", "contact": "Ni2Si", "termination": "O"}, "name": "Ni₂Si on O-terminated diamond(110)", "semiconductor": "diamond", "semiconductor_face": "(110)", "contact": "Ni2Si", "contact_structure": "Co₂Si type", "contact_space_group": "Pnma", "spin": "none, so any magnetic order is left out", "terminating_element": "O", "segregated_element": null, "method": "Periodic cells of alternating semiconductor and contact, each with two interfaces and its own orientation of the contact, which takes the strain. The learned potential PET-MAD chose each cell's endings and arrangement. Our DFT code then relaxed all but the semiconductor's middle in r²SCAN (PAW, 480 eV). A barrier joins r²SCAN's Fermi level to the bulk's HSE06 band edges through the electrostatic potential in that middle, with spin–orbit coupling in the valence edge. It and the interface energy are means of the cell's two interfaces. The interface energy is against the bulk semiconductor and the strained contact, whose strain energy is the learned potential's, at the chemical potentials given, which are in the middle of any range that is left free, and against the pure element for any added atoms. That with no reservoir has each cell at the potentials that favour it least, of those that the two crystals allow. A relaxation has settled once its forces are under 0.12 eV/Å and the next step promises under 0.03 eV, or once they are under 0.35 eV/Å and two steps have gained under 0.03 eV.", "check_against_measurements": {"summary": "This method failed its comparison with measurements on such contacts. Against published hole barriers of 38 contacts on bare or terminated diamond, it was 0.62 eV off (root mean square), and 0.31 eV too high on average. The difference between two contacts or terminations was 0.66 eV off, which ties with the 0.67 eV of predicting none. Compounds and interface energies are unchecked. That comparison came before terminated faces were made to keep their order, and a rerun of most of those cases was no better. The calculated gap is 5.30 eV, against a measured 5.47 (as quoted by Baumann and Nemanich, Journal of Applied Physics 83, 2072, 1998). So these values are this method's, and aren't known to be a real contact's.", "properties": {}}, "notes": ["with one cell, the barrier is that of the arrangement found, and another search could give a different one", "the interface energy includes the added atoms' binding, against their own gas or crystal, so it can be negative", "every interface is clean and at 0 K; the search lets the outer 3 to 4 Å of each crystal mix, which for a reactive metal can take up most or all of the contact, as that may be only 11 Å thick", "the search is short and can miss the lowest arrangement, and the barriers have no image lowering or band bending", "the k-mesh is shifted to leave out the zone's centre, so states at a band's very edge aren't sampled; a negative barrier means that the Fermi level lies in the band, and its size is rough", "VASP supplied the band edges' small steps from the k-mesh to the true extrema, and the spin–orbit shift", "each face has one terminating atom for each of its outer atoms, and the search favoured arrangements that keep that layer on it under the contact"], "electron_barrier_eV": 3.79, "hole_barrier_eV": 1.5, "hse06_band_gap_eV": 5.3, "interface_energy_J_per_m2": -0.52, "interface_energy_with_no_reservoir_J_per_m2": 0.01, "values_are": "means over the cells", "cells_without_a_result": 0, "barrier_standard_error_eV": 0.52, "barrier_standard_error_is": "from the 0.52 eV by which such a contact's cells usually scatter", "chemical_potentials_against_the_elements_eV": {"C": 0.0, "Ni": -0.4, "Si": -0.79}, "cells": [{"contact_face": "(001)", "contact_strains_percent": [2.1, -3.7], "area_angstrom2": 35.9, "formula": "C104Ni26O16Si16", "electron_barrier_eV": 3.79, "hole_barrier_eV": 1.5, "interface_energy_J_per_m2": -0.52, "rough_electron_barriers_at_the_semiconductors_upper_and_lower_faces_from_the_field_in_its_middle_eV": [3.65, 3.94], "k_mesh": [6, 6, 1], "largest_force_eV_per_angstrom": 0.321, "relaxation_settled": true, "thickest_mixed_layer_angstrom": 0.0, "contact_atoms": 42, "contact_atoms_over_3.6_angstrom_from_the_semiconductors": 32, "structure_from_the_learned_potential": {"lattice_angstrom": [[5.035, 3.561, 0.0], [-5.035, 3.561, 0.0], [-3.274, -1.172, 31.621]], "species": ["Ni", "Ni", "Ni", "Ni", "Si", "Si", "Ni", "Ni", "Ni", "Ni", "Si", "Si", "O", "O", "O", "O", "O", "O", "O", "O", "C", "C", "C", "C", "C", "C", "C", "C", "C", "C", "C", "C", "C", "C", "C", "C", "C", "C", "C", "C", "C", "C", "C", "C", "C", "C", "C", "C", "C", "C", "C", "C", "C", "C", "C", "C", "C", "C", "C", "C", "C", "C", "C", "C", "C", "C", "C", "C", "C", "C", "C", "C", "C", "C", "C", "C", "C", "C", "C", "C", "C", "C", "C", "C", "C", "C", "C", "C", "C", "C", "C", "C", "C", "C", "C", "C", "C", "C", "C", "C", "C", "C", "C", "C", "C", "C", "C", "C", "C", "C", "C", "C", "C", "C", "C", "C", "C", "C", "C", "C", "C", "C", "C", "C", "O", "O", "O", "O", "O", "O", "O", "O", "Si", "Si", "Si", "Si", "Ni", "Ni", "Ni", "Ni", "Ni", "Ni", "Si", "Si", "Ni", "Ni", "Ni", "Ni", "Si", "Si", "Ni", "Ni", "Ni", "Ni", "Si", "Si", "Ni", "Ni", "Ni", "Ni", "Si", "Si"], "cartesian_positions_angstrom": [[3.053, 3.863, -13.368], [-1.983, 3.863, -13.368], [-4.488, 3.867, -12.692], [0.547, 3.866, -12.691], [1.855, 2.042, -12.176], [1.854, 5.603, -12.176], [-0.934, 2.092, -11.883], [-0.933, 5.654, -11.884], [-2.553, 3.652, -10.802], [2.482, 3.652, -10.802], [-0.017, 0.194, -10.461], [-0.02, 3.756, -10.461], [-1.232, 1.062, -9.695], [-1.233, 4.63, -9.697], [1.224, 1.06, -9.679], [1.222, 4.614, -9.676], [2.516, 2.74, -9.159], [-2.513, 2.742, -9.159], [-0.003, 6.302, -9.148], [-0.007, 2.747, -9.146], [-3.778, 4.391, -8.209], [1.254, 4.393, -8.206], [3.779, 4.401, -8.197], [-1.259, 4.406, -8.201], [2.518, 3.558, -8.123], [-2.514, 3.557, -8.123], [-0.0, 7.109, -8.08], [-0.005, 3.554, -8.078], [1.269, 1.802, -6.966], [-1.263, 1.807, -6.96], [1.264, 5.363, -6.964], [-1.267, 5.362, -6.956], [2.52, 2.678, -6.895], [-2.518, 2.674, -6.896], [-0.004, 6.224, -6.886], [0.002, 2.665, -6.887], [1.26, 4.452, -5.678], [1.257, 0.886, -5.683], [-1.258, 0.888, -5.679], [-1.255, 4.444, -5.676], [2.516, 3.565, -5.652], [-2.518, 3.564, -5.656], [0.005, 3.557, -5.652], [-0.0, 7.117, -5.652], [1.265, 5.35, -4.41], [-1.259, 5.347, -4.41], [-1.259, 1.785, -4.41], [2.517, 2.671, -4.401], [-2.514, 2.677, -4.403], [1.258, 1.785, -4.415], [-0.001, 2.674, -4.401], [0.001, 6.233, -4.4], [-2.518, 3.561, -3.147], [1.259, 4.451, -3.147], [0.0, 0.0, -3.147], [-1.259, 4.451, -3.147], [0.0, 3.561, -3.147], [-1.259, 0.89, -3.147], [2.518, 3.561, -3.147], [1.259, 0.89, -3.147], [-1.259, 5.341, -1.888], [-2.518, 2.67, -1.888], [1.259, 1.78, -1.888], [0.0, 6.231, -1.888], [1.259, 5.341, -1.888], [0.0, 2.67, -1.888], [-1.259, 1.78, -1.888], [2.518, 2.67, -1.888], [0.0, 0.0, -0.629], [-1.259, 4.451, -0.629], [2.518, 3.561, -0.629], [1.259, 0.89, -0.629], [-2.518, 3.561, -0.629], [1.259, 4.451, -0.629], [0.0, 3.561, -0.629], [-1.259, 0.89, -0.629], [1.259, 1.78, 0.629], [0.0, 6.231, 0.629], [-1.259, 1.78, 0.629], [2.518, 2.67, 0.629], [-1.259, 5.341, 0.629], [-2.518, 2.67, 0.629], [1.259, 5.341, 0.629], [0.0, 2.67, 0.629], [2.518, 3.561, 1.888], [1.259, 0.89, 1.888], [0.0, 3.561, 1.888], [-1.259, 0.89, 1.888], [0.0, 0.0, 1.888], [-1.259, 4.451, 1.888], [-2.518, 3.561, 1.888], [1.259, 4.451, 1.888], [-1.259, 1.78, 3.147], [2.518, 2.67, 3.147], [1.259, 5.341, 3.147], [0.0, 2.67, 3.147], [1.259, 1.78, 3.147], [0.0, 6.231, 3.147], [-1.259, 5.341, 3.147], [-2.518, 2.67, 3.147], [-0.001, 3.557, 4.39], [-0.002, 7.114, 4.394], [2.514, 3.557, 4.398], [-2.523, 3.555, 4.397], [3.774, 4.442, 4.41], [-1.263, 4.442, 4.41], [1.258, 4.442, 4.424], [-3.78, 4.44, 4.421], [0.002, 2.666, 5.621], [0.006, 6.222, 5.625], [2.508, 2.665, 5.635], [-2.523, 2.664, 5.635], [-1.262, 1.795, 5.685], [-1.264, 5.357, 5.691], [1.262, 5.35, 5.719], [1.257, 1.792, 5.713], [-0.002, 3.542, 6.834], [0.002, 7.109, 6.832], [2.516, 3.54, 6.862], [-2.519, 3.543, 6.859], [3.772, 4.377, 6.906], [-1.262, 4.379, 6.912], [1.251, 4.369, 7.022], [-3.782, 4.376, 7.019], [0.02, 2.695, 7.859], [0.015, 6.26, 7.855], [2.531, 2.713, 7.914], [-2.5, 2.714, 7.909], [-1.22, 4.548, 8.454], [-1.221, 0.988, 8.449], [1.257, 4.553, 8.476], [1.249, 1.005, 8.474], [-1.21, 6.259, 8.928], [-1.209, 2.698, 8.928], [1.1, 4.461, 10.083], [1.101, 0.902, 10.082], [-1.648, 4.456, 10.427], [3.385, 4.456, 10.426], [-0.135, 6.246, 11.036], [-0.135, 2.684, 11.036], [-2.774, 2.681, 11.554], [2.262, 2.68, 11.554], [3.542, 4.464, 12.55], [-1.494, 4.464, 12.551], [0.89, 4.464, 12.632], [0.89, 0.903, 12.632], [-0.69, 2.682, 13.665], [-0.69, 6.243, 13.665], [-3.42, 2.682, 13.899], [1.616, 2.683, 13.899], [2.855, 4.461, 14.735], [-2.18, 4.461, 14.736], [0.356, 4.462, 15.203], [0.356, 0.902, 15.203], [-0.914, 2.684, 15.973], [-0.914, 6.244, 15.973], [-3.263, 2.68, 16.278], [1.772, 2.68, 16.278], [3.372, 4.469, 17.197], [-1.663, 4.469, 17.197], [1.061, 4.461, 17.491], [1.061, 0.9, 17.491]]}, "structure_relaxed_in_r2scan": {"lattice_angstrom": [[5.035, 3.561, 0.0], [-5.035, 3.561, 0.0], [-3.273, -1.165, 31.556]], "species": ["Ni", "Ni", "Ni", "Ni", "Si", "Si", "Ni", "Ni", "Ni", "Ni", "Si", "Si", "O", "O", "O", "O", "O", "O", "O", "O", "C", "C", "C", "C", "C", "C", "C", "C", "C", "C", "C", "C", "C", "C", "C", "C", "C", "C", "C", "C", "C", "C", "C", "C", "C", "C", "C", "C", "C", "C", "C", "C", "C", "C", "C", "C", "C", "C", "C", "C", "C", "C", "C", "C", "C", "C", "C", "C", "C", "C", "C", "C", "C", "C", "C", "C", "C", "C", "C", "C", "C", "C", "C", "C", "C", "C", "C", "C", "C", "C", "C", "C", "C", "C", "C", "C", "C", "C", "C", "C", "C", "C", "C", "C", "C", "C", "C", "C", "C", "C", "C", "C", "C", "C", "C", "C", "C", "C", "C", "C", "C", "C", "C", "C", "O", "O", "O", "O", "O", "O", "O", "O", "Si", "Si", "Si", "Si", "Ni", "Ni", "Ni", "Ni", "Ni", "Ni", "Si", "Si", "Ni", "Ni", "Ni", "Ni", "Si", "Si", "Ni", "Ni", "Ni", "Ni", "Si", "Si", "Ni", "Ni", "Ni", "Ni", "Si", "Si"], "cartesian_positions_angstrom": [[3.039, 3.855, -13.384], [-1.996, 3.855, -13.384], [-4.5, 3.848, -12.668], [0.536, 3.849, -12.669], [1.857, 2.029, -12.147], [1.857, 5.59, -12.147], [-0.935, 2.076, -11.815], [-0.935, 5.637, -11.815], [-2.551, 3.688, -10.789], [2.484, 3.688, -10.79], [-0.018, 0.194, -10.428], [-0.018, 3.756, -10.428], [-1.225, 1.076, -9.673], [-1.223, 4.636, -9.67], [1.217, 1.078, -9.675], [1.217, 4.638, -9.676], [2.512, 2.739, -9.18], [-2.522, 2.736, -9.181], [0.008, 6.3, -9.125], [0.009, 2.75, -9.119], [-3.771, 4.396, -8.187], [1.261, 4.396, -8.188], [3.776, 4.395, -8.188], [-1.261, 4.401, -8.183], [2.516, 3.543, -8.129], [-2.518, 3.541, -8.128], [0.003, 7.116, -8.065], [-0.001, 3.559, -8.054], [1.26, 1.804, -6.958], [-1.266, 1.8, -6.959], [1.259, 5.36, -6.958], [-1.26, 5.361, -6.95], [2.518, 2.666, -6.899], [-2.522, 2.667, -6.896], [0.001, 6.232, -6.876], [-0.004, 2.667, -6.869], [1.265, 4.448, -5.677], [1.264, 0.886, -5.681], [-1.26, 0.883, -5.681], [-1.26, 4.445, -5.67], [2.52, 3.558, -5.657], [-2.516, 3.559, -5.654], [0.004, 3.561, -5.643], [0.003, 7.119, -5.645], [1.261, 5.344, -4.411], [-1.261, 5.349, -4.408], [-1.259, 1.778, -4.414], [2.512, 2.67, -4.402], [-2.515, 2.669, -4.401], [1.255, 1.78, -4.413], [-0.003, 2.673, -4.397], [0.002, 6.235, -4.397], [-2.518, 3.561, -3.147], [1.259, 4.451, -3.147], [0.0, 0.0, -3.147], [-1.259, 4.451, -3.147], [0.0, 3.561, -3.147], [-1.259, 0.89, -3.147], [2.518, 3.561, -3.147], [1.259, 0.89, -3.147], [-1.259, 5.341, -1.888], [-2.518, 2.67, -1.888], [1.259, 1.78, -1.888], [0.0, 6.231, -1.888], [1.259, 5.341, -1.888], [0.0, 2.67, -1.888], [-1.259, 1.78, -1.888], [2.518, 2.67, -1.888], [0.0, 0.0, -0.629], [-1.259, 4.451, -0.629], [2.518, 3.561, -0.629], [1.259, 0.89, -0.629], [-2.518, 3.561, -0.629], [1.259, 4.451, -0.629], [0.0, 3.561, -0.629], [-1.259, 0.89, -0.629], [1.259, 1.78, 0.629], [0.0, 6.231, 0.629], [-1.259, 1.78, 0.629], [2.518, 2.67, 0.629], [-1.259, 5.341, 0.629], [-2.518, 2.67, 0.629], [1.259, 5.341, 0.629], [0.0, 2.67, 0.629], [2.518, 3.561, 1.888], [1.259, 0.89, 1.888], [0.0, 3.561, 1.888], [-1.259, 0.89, 1.888], [0.0, 0.0, 1.888], [-1.259, 4.451, 1.888], [-2.518, 3.561, 1.888], [1.259, 4.451, 1.888], [-1.259, 1.78, 3.147], [2.518, 2.67, 3.147], [1.259, 5.341, 3.147], [0.0, 2.67, 3.147], [1.259, 1.78, 3.147], [0.0, 6.231, 3.147], [-1.259, 5.341, 3.147], [-2.518, 2.67, 3.147], [-0.001, 3.557, 4.39], [-0.0, 7.115, 4.392], [2.518, 3.556, 4.397], [-2.52, 3.557, 4.396], [3.777, 4.445, 4.415], [-1.261, 4.446, 4.415], [1.26, 4.439, 4.421], [-3.778, 4.441, 4.422], [0.006, 2.666, 5.617], [0.01, 6.226, 5.62], [2.51, 2.668, 5.636], [-2.529, 2.663, 5.631], [-1.262, 1.797, 5.695], [-1.26, 5.359, 5.694], [1.259, 5.348, 5.712], [1.26, 1.796, 5.709], [0.003, 3.553, 6.826], [0.013, 7.116, 6.826], [2.518, 3.542, 6.862], [-2.524, 3.538, 6.856], [3.777, 4.372, 6.901], [-1.267, 4.371, 6.899], [1.257, 4.376, 7.013], [-3.774, 4.387, 7.012], [0.023, 2.686, 7.837], [0.024, 6.25, 7.839], [2.544, 2.695, 7.902], [-2.491, 2.695, 7.899], [-1.214, 4.525, 8.436], [-1.213, 0.962, 8.437], [1.264, 4.552, 8.489], [1.262, 0.996, 8.488], [-1.197, 6.239, 8.909], [-1.197, 2.678, 8.908], [1.021, 4.465, 10.089], [1.02, 0.905, 10.088], [-1.739, 4.453, 10.402], [3.297, 4.453, 10.402], [-0.219, 6.241, 11.033], [-0.219, 2.68, 11.033], [-2.881, 2.676, 11.512], [2.154, 2.675, 11.512], [3.502, 4.461, 12.51], [-1.534, 4.461, 12.51], [0.866, 4.459, 12.666], [0.866, 0.899, 12.666], [-0.778, 2.683, 13.608], [-0.778, 6.243, 13.608], [-3.545, 2.682, 13.951], [1.49, 2.682, 13.951], [2.748, 4.461, 14.67], [-2.287, 4.462, 14.67], [0.252, 4.464, 15.262], [0.252, 0.904, 15.262], [-1.048, 2.686, 15.904], [-1.048, 6.247, 15.904], [-3.34, 2.682, 16.286], [1.695, 2.682, 16.286], [3.353, 4.474, 17.154], [-1.683, 4.474, 17.154], [1.082, 4.462, 17.523], [1.082, 0.901, 17.523]]}}], "notes_on_the_results": {"notes": ["the search could add or remove atoms at the chemical potentials given, as if from a reservoir, and the interface energy includes what that gained; had the two crystals been their only source, with pure elements left over, the same cells would give 0.01 J/m², or less if those elements reacted in turn"]}, "run_times": ["structure search with the learned potential PET-MAD, 4 runs (162 to 268 atoms): 1,285 to 2,390 s each on 16 vCPUs (AMD EPYC).", "r²SCAN relaxation in our DFT code (162 atoms): 157 s on 16 vCPUs (AMD EPYC).", "r²SCAN single point in our DFT code (162 atoms): 2,336 s on 16 vCPUs (Intel Xeon)."]}